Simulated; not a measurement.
{"formula": "CHLiO2", "space_group": "C2/c", "property": "band gap", "method": {"name": "HSE06, without phonons or spin–orbit coupling, but for the values that name the coupling", "program": "dft"}, "notes": ["Coordinates of k are in the reciprocal axes of the conventional cell."], "values": {"band_gap_eV": 6.88, "gap_type": "indirect", "valence_top_at": "zone-boundary point k = (0, 1, 0)", "conduction_bottom_at": "Γ", "least_direct_gap_eV": 6.91, "least_direct_gap_at": "Γ", "band_gap_with_spin_orbit_eV": 6.88}, "structure": {"cell": {"a": 11.909, "b": 11.904, "c": 13.282, "beta": 99.79}, "sites": [["Li", "8f", 0.0024, 0.1699, 0.0049], ["Li", "8f", 0.0055, 0.4047, 0.9112], ["Li", "8f", 0.0826, 0.024, 0.158], ["Li", "8f", 0.1669, 0.4434, 0.7501], ["H", "8f", 0.0734, 0.2965, 0.1871], ["H", "8f", 0.1657, 0.1795, 0.7665], ["H", "8f", 0.2311, 0.1166, 0.4248], ["H", "8f", 0.2322, 0.3597, 0.0324], ["C", "8f", 0.0516, 0.3616, 0.1274], ["C", "8f", 0.1111, 0.2086, 0.6954], ["C", "8f", 0.1588, 0.0884, 0.3666], ["C", "8f", 0.2514, 0.1076, 0.0417], ["O", "8f", 0.0097, 0.3284, 0.0393], ["O", "8f", 0.0607, 0.0971, 0.3878], ["O", "8f", 0.0685, 0.1343, 0.6331], ["O", "8f", 0.0713, 0.462, 0.1528], ["O", "8f", 0.0962, 0.312, 0.6836], ["O", "8f", 0.1499, 0.1045, 0.0551], ["O", "8f", 0.1635, 0.4233, 0.8949], ["O", "8f", 0.1821, 0.0506, 0.2843]], "relaxed_in": "r²SCAN+rVV10", "starting_structure": "a measured one from the Crystallography Open Database"}, "ground_state": {"method": "r²SCAN+rVV10", "program": "dft", "energy_above_hull_meV_per_atom": 127, "band_gap_eV": 5.56, "magnetic_order": "none"}, "notes_on_the_results": {"notes": ["Spin–orbit coupling doesn't change the gap in r²SCAN on this structure, and so is taken not to change HSE06's."], "on_the_method": {"known_error": "In our tests on 19 crystals other than halides to which it gave over 6 eV, HSE06 missed the measured gap, mostly an edge of absorption, by 0.65 eV on average, and was usually too narrow."}}, "run_times": {"this_property": ["HSE06 single point with band energies (80 atoms, 9 k-points, bands at 5 k-points): 33 s on 32 vCPUs (AMD EPYC).", "r²SCAN single point, 2 runs (80 atoms): 8 s (12 k-points) and 19 s (48 k-points) on 16 vCPUs (AMD EPYC).", "r²SCAN single point with band energies, 2 runs (80 atoms, 12 k-points): 15 s (bands at 10 k-points) and 29 s (bands at 53 k-points) on 16 vCPUs (AMD EPYC).", "r²SCAN+SOC single point with band energies (80 atoms, 12 k-points, with a search for the band edges over many further k-points): 35 s on 16 vCPUs (AMD EPYC).", "Together these used 46 vCPU-minutes.", "Of these, the runs added for a study of the band edges with spin–orbit coupling (methods run: r²SCAN, r²SCAN+SOC) used 28 vCPU-minutes.", "A calculation may also rest on runs that weren't added for it."]}}